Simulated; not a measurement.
{"formula": "LaBiSb", "space_group": "Cmcm", "property": "optical response and colour of a metal", "method": {"name": "r²SCAN+rVV10", "program": "dft", "known_error": "In our tests on 21 metals, its reflectance near 633 nm missed the measured one by 4 percentage points in the median, but by 19 to 28 in copper, TiN and AuAl₂, and in an earlier test by 38 in VN."}, "notes": ["The spectrum is that of independent particles, without local fields or spin–orbit coupling. The free electrons' damping isn't calculated, but taken as 0.1 eV. The transitions between bands are smeared by 0.1 eV, and their lifetimes, which would smooth peaks and dips, are left out.", "A reflectance is a flat surface's at normal incidence, and the colour is that of its mirror reflection in daylight. They and ε are means over polarisations. The film is free-standing and has that mean ε, and the sunlight is AM1.5G. The sphere is far smaller than the wavelength, and a value for a range is a mean over photon energy. The dip is the lowest clear local minimum from 390 to 750 nm, and its place is only rough.", "r²SCAN+rVV10 misplaces the f levels of La, so the transitions from or to them are unreliable.", "The lowest plasmon is taken as the first energy at which ε₁ rises through zero with an ε₂ under 2, or under 5 if that zero is sharp. The strongest peak of energy loss can lie far higher. Over 8 eV ε₁ often grazes zero, so the plasmon can be many eV wide, and another zero could have counted. Its energy hasn't been tested against measurement."], "caution": "The crystal's structure or ground state is in some doubt; see the notes after the results.", "structure": {"cell": {"a": 4.628, "b": 17.494, "c": 4.543}, "sites": [["La", "4c", 0, 0.1092, 0.25], ["Bi", "4c", 0, 0.4328, 0.25], ["Sb", "4c", 0, 0.7499, 0.25]], "relaxed_in": "r²SCAN+rVV10", "starting_structure": "a calculated one from the Alexandria database"}, "values": {"unscreened_plasma_energy_of_free_electrons_eV": 4.99, "least_unscreened_plasma_energy_over_polarisations_eV": 2.82, "polarisation_of_plasmon_and_onset": "along c", "lowest_plasmon_eV": 13.98, "interband_onset_eV": null, "reflectance_percent": {"450 nm": 50, "550 nm": 49, "633 nm": 48, "650 nm": 48}, "permittivity_at_633_nm": {"ε1": 5.3, "ε2": 18}, "dip_in_reflectance": {"wavelength_nm": 670, "reflectance_percent": 48}, "interband_ε2": {"0.5 eV": 37, "0.75 eV": 29, "1 eV": 18, "1.25 eV": 14, "1.5 eV": 13, "2 eV": 18, "3 eV": 16, "5 eV": 8.0}, "colour_CIELAB": {"L*": 76, "a*": -1, "b*": -1, "C*": 2}, "sunlight_absorbed_by_an_opaque_piece_percent": 44, "daylight_through_a_10_nm_film_percent": 24, "width_of_hyperbolic_range_eV": 0.0, "absorption_of_a_small_sphere_in_water_um2_per_um3": {"400 to 700 nm": 14, "700 to 1350 nm": 7.0}, "mean_interband_ε2_from_800_to_2500_nm": 22}, "ground_state": {"method": "r²SCAN+rVV10", "program": "dft", "energy_above_hull_meV_per_atom": 88, "magnetic_order": "none"}, "notes_on_the_results": {"notes": ["The free electrons' plasma energy is 4.99 eV (5.5 along a, 2.8 along b and 6.1 along c). The plasmon is given for light polarised along c, where the crystal conducts best. That polarisation's ε₁ first rises through zero at 1.76 eV, but with an ε₂ of 15 that is too damped to count as a plasmon. The lowest zero that is sharp, or has little loss, is the plasmon at 13.98 eV.", "Up to 8 eV, the mean ε₂ of the transitions between bands has a local peak of 19 at 2.4 eV. For light polarised along c, the ε₂ of the transitions between bands is already over 1 at 0.3 eV, the lowest energy that is looked at, so no onset is given. A clear window, in which it stays under 1 just above the plasmon, is looked for only where the plasmon lies under 5 eV.", "At 633 nm, depending on the polarisation, it reflects 43% along a, 52% along b and 50% along c, a contrast of 9 points.", "The absorption of a small sphere of it in water has no strong, clear peak between 0.5 and 5 eV, but rises to 68 μm² per μm³ by 5 eV. The sphere's plasmon needs ε₁ near −3.5 and a small ε₂.", "From 0.46 eV to 1.75 eV, ε₁ is negative for one polarisation and positive for another, and that is the widest of several such stretches. But to count as hyperbolic it has to be larger in size than ε₂ in both, and no such range is 0.05 eV wide. Within that stretch it comes nearest at 1.34 eV, where ε is −8.9 + 12i along a, 12 + 16i along b and −10 + 17i along c.", "The remaining notes are on the crystal's structure and ground state.", "Another structure of this formula, one from Alexandria in space group Cmcm too but with its atoms arranged differently, lies 27 meV per atom below the crystal."]}, "run_times": {"this_property": ["r²SCAN+rVV10 single point with independent-particle optics (6 atoms, 336 k-points, 168-point k-mesh for the optics, 118 bands, k·p interpolation between the k-points): 1.8 min on 4 vCPUs (Intel Xeon)."]}}